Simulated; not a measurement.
{"formula": "YBiCr2O6", "space_group": "R3", "property": "band gap and magnetic moments under pressure", "method": {"name": "r²SCAN+U (U = 1 eV on Cr), from cells of slightly less and more volume with the shape and atoms relaxed, at 0 K", "program": "dft", "known_error": "In our tests of r²SCAN on nine mostly stiff crystals without moments, the gap's dE/d ln V was on average 1.0 eV from the measured one and its dE/dP 7 meV per GPa, though a soft crystal's error per GPa can be many times that, and those tests say nothing of a magnet's slopes."}, "notes": ["The slopes leave out spin–orbit coupling, which can change them.", "The remaining notes are on the crystal's structure and ground state.", "In our tests on oxides, the gap in r²SCAN with a U missed measured ones by 0.5 eV on average, and was about as often too wide as too narrow.", "With spin–orbit coupling a gap in r²SCAN+U is usually too narrow, so it needn't be nearer the real one than the gap without.", "r²SCAN+U can choose the wrong magnetic order, or give one to a crystal that really has none."], "structure": {"cell": {"a": 5.466, "c": 13.326}, "sites": [["Y", "3a", 0, 0, 0], ["Bi", "3a", 0, 0, 0.5001], ["Cr", "3a", 0, 0, 0.2287], ["Cr", "3a", 0, 0, 0.7293], ["O", "9b", 0.0823, 0.7335, 0.3036], ["O", "9b", 0.098, 0.3455, 0.8051]], "relaxed_in": "r²SCAN+U (U = 1 eV on Cr)", "starting_structure": "a calculated one from the Alexandria database"}, "values": {"gap_slope_with_pressure_meV_per_GPa": -29.6, "gap_slope_with_log_volume_eV": 4.33, "least_direct_gap_slope_with_log_volume_eV": 6.31, "log_moment_slope_with_log_volume": 0.22, "hydrostatic_bulk_modulus_GPa": 146}, "ground_state": {"method": "r²SCAN+U", "program": "dft", "energy_above_hull_meV_per_atom": 49, "band_gap_eV": 2.71, "band_gap_with_spin_orbit_eV": 2.39, "magnetic_order": "ferrimagnetic"}, "notes_on_the_results": {"notes": ["With 2% less and more volume (steps of 0.02 in ln V), and the shape and atoms relaxed, in the same magnetic order, the pressure changes by +3.05 and −2.80 GPa, which is a bulk modulus of 146 GPa. Each 1% of volume changes a by 0.18% and c by 0.64%.", "The r²SCAN+U gap changes by −84 meV when squeezed and by +89 meV when stretched, so dE/d ln V is 4.33 eV and dE/dP is −29.6 meV per GPa.", "The least direct gap changes by −133 meV when squeezed and by +120 meV when stretched, so its dE/d ln V is 6.31 eV and its dE/dP is −43.1 meV per GPa.", "The integral of the spin density's size, which is 0.60 μB per atom, changes by −0.43% when squeezed and by +0.43% when stretched, so d ln m/d ln V is 0.22.", "The remaining notes are on the crystal's structure and ground state.", "Its opposed Cr moments are equal, as in an antiferromagnet, and it counts as ferrimagnetic only because no symmetry relates their sites."]}, "run_times": {"this_property": ["r²SCAN+U relaxation in a fixed cell, 5 runs (10 atoms, 7×7×7 k-mesh, spin-polarised): from 16 s (2 steps) to 26 s (5 steps) on 16 vCPUs (AMD EPYC), summing to 1.8 min.", "r²SCAN+U single point with band energies, 3 runs (10 atoms, 7×7×7 k-mesh, spin-polarised): from 9 s (bands at 50 k-points) to 15 s (bands at 49 k-points) on 16 vCPUs (AMD EPYC), summing to 35 s.", "Together these used 38 vCPU-minutes."]}}